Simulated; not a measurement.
{"material": "A free film of polar orthorhombic (Pca2₁) ZrO2 with (100) faces, 6 layers of cations thick, in a 1×2 cell, at its crystal's own lattice, bare", "series": ["A free film of polar orthorhombic (Pca2₁) ZrO2 with (100) faces, 6 layers of cations thick, at its crystal's own lattice, bare. What changes is the cell, in which a larger one allows more reconstructions.", "A free film of a compound in the phase polar orthorhombic (Pca2₁) with (100) faces, 6 layers of cations thick, in a 1×2 cell, at its crystal's own lattice, bare. What changes is the compound."], "method": "Plane-wave PAW DFT in VASP 6.6.1, with static nuclei and a 600 eV cutoff, on a neutral periodic film of Zr24O48 with 14 Å of vacuum and a dipole correction. It was cut from the crystal's r²SCAN+rVV10 structure (indexed on a cell of 5.273, 5.062 and 5.085 Å at 90.0°, 90.0° and 90.0°), with a face of 5.062 × 10.169 Å at 90.0°. Energies are on a 2×1 k-mesh that is shifted off Γ. Levels are on a 2×1 one with Γ, which can miss a band's edge, and so are HSE06's energies, as differences from r²SCAN+rVV10's. One-shot HSE06 is HSE06's energy and levels on r²SCAN+rVV10's orbitals, without self-consistency. There is no vibrational energy, substrate or electrode. The learned potential PET-MAD, with an electrostatic term of ours, relaxed 696 arrangements of a face on 2 cuts of the crystal, with the inside held, and then 43 whole films. With its steps, r²SCAN+rVV10 relaxed 3 structures, and this is the lowest that keeps the phase. The others ended +0.12 and +0.25 eV from it. No larger cell was searched, and no other phase unless the film fell into it. Every atom was free, with no symmetry. The other functionals' values are single points on that structure and on its crystal's. By our own marks, a film keeps its phase if at most a twentieth of its middle layers' bonds break, as few are new, and as vectors they lie within 0.35 Å of the crystal's on average. A bond that moves by over 1.2 Å counts as broken.", "known_errors": ["r²SCAN+rVV10's bare surface energies, as means over Wulff shapes, against 17 measured on oxides, nearly all by calorimetry on powders: 28% off on average (our mark is 25%), and 7 are too large in size; the changes between them are 79% off (mark 50%), and 37 of 49 go the right way. This missed our marks. The measurements disagree too: monoclinic ZrO2 has 3.45 J/m² by its heat of solution (Radha et al., 2009), and 1.93 by that of adsorbing water (Drazin and Castro, 2015).", "r²SCAN+rVV10's shifts of the outer atoms, against 18 from diffraction on TiO2, Al2O3, MgO and ZnO: 64% off on average (our mark is 40%), and 12 are too large in size; 16 of 18 have the right sign. This missed our marks.", "The crystals' ionisation energies in HSE06, one-shot or self-consistent, against 9 from photoemission on oxides and GaN: 7% off on average (our mark is 10%), and 3 are too large in size; the changes between them are 71% off (mark 50%), and 24 of 27 go the right way. This missed our marks.", "A search with twice the effort, from another seed, found a lower form, by over 0.02 J/m², in 0 of 40 bare films that keep their phase. The largest gain was 0.00 J/m², or 0% of their mean surface energy.", "The records give the forms so found, but a film with no such start may have missed as much.", "In PBEsol, Quantum ESPRESSO's energies for each area differ from VASP's by 1.1% on average, in 82 of our bare films.", "On average over the 319 of our bare ZrO2 films that had both, one-shot HSE06 differs from self-consistent HSE06 by 0.2% in the energy for each area, +0.05 eV (+0.6%) in the ionisation energy and +0.12 eV (+2.4%) in the gap."], "doubts": ["Some of these results are doubtful; see the notes after them."], "thickness_at_the_crystal's_density_nm": 1.58, "r²SCAN+rVV10_phase": "Of the 84 bonds that its middle has as cut, it has broken 0, and it has made 0 new. As vectors they lie 0.14 Å from the crystal's. The coordination there is 6.4. So it keeps its phase.", "energies": {"about": "The film's energy over that of its crystal, for the area of its two faces, so it's their mean.", "surface_energy_J_per_m2": {"r²SCAN+rVV10": 1.765, "r²SCAN": 1.504, "PBEsol": 1.457, "LDA": 1.738, "one-shot HSE06": 1.372, "HSE06": 1.373, "spread_as_percent_of_the_main_value": 22}, "the_compound's_usual_phase": "monoclinic (P2₁/c)", "the_film's_energy_over_that_phase's_crystal_meV_per_cation": {"r²SCAN+rVV10": 507.5, "r²SCAN": 452.8, "PBEsol": 442.3, "LDA": 505.3, "one-shot HSE06": 429.8, "HSE06": 430.4}, "its_own_crystal's_part_of_that_meV_per_cation": {"r²SCAN+rVV10": 34.8, "r²SCAN": 50.0, "PBEsol": 52.3, "LDA": 40.1, "one-shot HSE06": 62.4, "HSE06": 62.7}}, "r²SCAN+rVV10_stress": {"about": "The film's stress beyond its crystal's, as the mean of its two faces. It's positive where a face would shrink, and x is along the cell's first axis.", "surface_stress_N_per_m": {"xx": 0.78, "yy": 0.8, "xy": -5.51}}, "r²SCAN+rVV10_polarisation": {"cations'_mean_shift_against_the_anions_along_x_y_and_the_normal_A": {"in_the_crystal": [0.0, -0.289, 0.0], "in_the_film's_middle": [0.008, -0.229, 0.0]}, "about_that_shift": "The film's is the crystal's, plus the mean change in each middle cation's offset from the centre of the 8 anions that are its nearest in the unstrained crystal.", "that_shift_in_the_middle_along_the_crystal's_as_percent_of_it": 79}, "levels_eV": {"the_top's_vacuum_over_the_bottom's": {"r²SCAN+rVV10": 0.0, "r²SCAN": 0.0, "PBEsol": 0.0, "LDA": 0.0, "HSE06": 0.0}, "about_the_edges": "Against the vacuum beside each face. The film's own edges are its last filled and first empty levels, wherever in the film they lie. The crystal's edges are those of the bulk, placed by the mean potential at the middle layers' cations, so they leave out surface states and confinement.", "the_film's_own_edges": {"r²SCAN+rVV10": {"top": {"ionisation_energy": 7.57, "electron_affinity": 3.57}, "bottom": {"ionisation_energy": 7.57, "electron_affinity": 3.57}, "gap": 4.01}, "one-shot HSE06": {"top": {"ionisation_energy": 8.34, "electron_affinity": 3.12}, "bottom": {"ionisation_energy": 8.34, "electron_affinity": 3.12}, "gap": 5.21}, "HSE06": {"top": {"ionisation_energy": 8.3, "electron_affinity": 3.2}, "bottom": {"ionisation_energy": 8.3, "electron_affinity": 3.19}, "gap": 5.1}}, "the_crystal's_edges": {"r²SCAN+rVV10": {"top": {"ionisation_energy": 7.78, "electron_affinity": 3.4}, "bottom": {"ionisation_energy": 7.78, "electron_affinity": 3.4}, "gap": 4.38}, "one-shot HSE06": {"top": {"ionisation_energy": 8.53, "electron_affinity": 2.92}, "bottom": {"ionisation_energy": 8.53, "electron_affinity": 2.92}, "gap": 5.61}, "HSE06": {"top": {"ionisation_energy": 8.53, "electron_affinity": 3.03}, "bottom": {"ionisation_energy": 8.53, "electron_affinity": 3.02}, "gap": 5.5}}}, "r²SCAN+rVV10_structure": {"about": "Coordinations are Hoppe's effective ones, with their weighted bond lengths. An anion's charge is Bader's, with its hydrogens'. A face's anions are those down to 1.2 Å under its outer layer of cations.", "space_group_within_0.05_A": "Pc", "its_cut_leaves_two_like_faces": true, "the_crystal": {"coordination": 6.8, "bond_A": 2.148, "bader_charge_e": 2.68, "anions": ["8 O on 3 cations at 2.12 Å, -1.33 e", "8 O on 4 cations at 2.19 Å, -1.35 e"]}, "layers_of_cations_from_the_top": {"coordination": [4.8, 6.0, 6.4, 6.4, 6.0, 4.8], "bond_A": [2.056, 2.119, 2.133, 2.133, 2.119, 2.056], "bader_charge_e": [2.6, 2.67, 2.68, 2.68, 2.67, 2.6]}, "spacings_between_them_A": [2.67, 2.66, 2.653, 2.66, 2.67], "their_changes_from_the_crystal's_percent": [1.3, 0.9, 0.6, 0.9, 1.3], "each_face's_anions_and_any_foreign_ones_inside": {"top": ["4 O on 2 cations at 2.02 Å, -1.27 e", "2 O on 3 cations at 2.10 Å, -1.32 e", "2 O on 4 cations at 2.24 Å, -1.35 e"], "bottom": ["4 O on 2 cations at 2.02 Å, -1.27 e", "2 O on 3 cations at 2.10 Å, -1.32 e", "2 O on 4 cations at 2.24 Å, -1.35 e"]}, "cell_A": [[5.062, 0.0, 0.0], [0.0, 10.169, 0.0], [0.0, 0.0, 29.3]], "fractional_positions": {"O": "0.4958 0.5023 0.7615; 0.4958 0.0023 0.7615; 0.0048 0.2659 0.7562; 0.0048 0.7659 0.7562; 0.9656 0.0330 0.6996; 0.9656 0.5330 0.6996; 0.4849 0.7542 0.6926; 0.4849 0.2542 0.6926; 0.4835 0.5053 0.6724; 0.4835 0.0053 0.6724; 0.9611 0.2895 0.6634; 0.9611 0.7895 0.6634; 0.0564 0.5469 0.6092; 0.0564 0.0469 0.6092; 0.5299 0.2557 0.5980; 0.5299 0.7557 0.5980; 0.5318 0.5062 0.5837; 0.5317 0.0062 0.5837; 0.0574 0.7992 0.5716; 0.0574 0.2992 0.5716; 0.9457 0.0508 0.5191; 0.9457 0.5508 0.5191; 0.4726 0.2564 0.5063; 0.4726 0.7564 0.5063; 0.4726 0.5064 0.4937; 0.4726 0.0064 0.4937; 0.9457 0.3008 0.4808; 0.9457 0.8008 0.4808; 0.0572 0.0492 0.4284; 0.0572 0.5492 0.4284; 0.5316 0.2562 0.4162; 0.5316 0.7562 0.4162; 0.5298 0.5058 0.4020; 0.5298 0.0058 0.4020; 0.0562 0.7970 0.3908; 0.0562 0.2970 0.3908; 0.9609 0.0396 0.3365; 0.9609 0.5396 0.3365; 0.4832 0.2555 0.3276; 0.4832 0.7555 0.3276; 0.4845 0.5044 0.3074; 0.4845 0.0044 0.3074; 0.9652 0.2832 0.3004; 0.9652 0.7832 0.3004; 0.0041 0.0161 0.2437; 0.0041 0.5161 0.2437; 0.4951 0.2525 0.2385; 0.4951 0.7525 0.2385", "Zr": "0.2590 0.6283 0.7296; 0.2590 0.1283 0.7296; 0.7455 0.3835 0.7248; 0.7455 0.8835 0.7248; 0.7420 0.1298 0.6404; 0.7420 0.6298 0.6404; 0.2629 0.3812 0.6317; 0.2629 0.8812 0.6317; 0.2665 0.1299 0.5501; 0.2665 0.6299 0.5501; 0.7396 0.3806 0.5404; 0.7396 0.8806 0.5404; 0.7395 0.1307 0.4595; 0.7395 0.6307 0.4595; 0.2664 0.3800 0.4499; 0.2664 0.8800 0.4499; 0.2627 0.1313 0.3683; 0.2627 0.6313 0.3683; 0.7418 0.3799 0.3596; 0.7418 0.8799 0.3596; 0.7449 0.1338 0.2752; 0.7449 0.6338 0.2752; 0.2584 0.8786 0.2704; 0.2584 0.3786 0.2704"}}, "notes_on_the_results": {"doubts": ["It isn't the lowest form, as in the face's smallest cell a film that we count as having left this phase lies 0.03 J/m² lower in r²SCAN+rVV10."]}, "run_times": ["a crystal's r²SCAN+rVV10 relaxation in VASP, with steps from PET-MAD, 10 runs (12 to 24 atoms): 274 to 1,537 s each on 16 vCPUs (AMD EPYC, Intel Xeon).", "a search of the faces with the learned potential PET-MAD, 5 runs (36 to 72 atoms): 157 to 460 s each on 16 vCPUs (AMD EPYC, Intel Xeon).", "a film's r²SCAN+rVV10 relaxation in VASP, with steps from PET-MAD, 5 runs (36 to 72 atoms): 494 to 1,897 s each on 16 vCPUs (AMD EPYC, Intel Xeon).", "relaxations with the learned potential PET-MAD, 3 runs (36 to 72 atoms): 32 to 49 s each on 8 vCPUs (AMD EPYC, Intel Xeon).", "a film's single points in VASP, in r²SCAN+rVV10, r²SCAN, PBEsol and the LDA, with Bader's charges by critic2 (72 atoms): 1,657 s on 16 vCPUs (AMD EPYC).", "a film's one-shot HSE06 single point in VASP, after one in r²SCAN+rVV10 (72 atoms): 1,357 s on 16 vCPUs (AMD EPYC).", "a film's HSE06 single point in VASP, after one in r²SCAN+rVV10 (72 atoms): 4,257 s on 32 vCPUs (Intel Xeon).", "a crystal's single points in VASP, in r²SCAN+rVV10, r²SCAN, PBEsol and the LDA, with Bader's charges by critic2 (24 atoms): 497 s on 8 vCPUs (AMD EPYC).", "a crystal's one-shot HSE06 single point in VASP, after one in r²SCAN+rVV10 (24 atoms): 267 s on 16 vCPUs (AMD EPYC).", "a crystal's HSE06 single point in VASP, after one in r²SCAN+rVV10, 3 runs (12 to 24 atoms): 995 to 1,197 s each on 32 vCPUs (AMD EPYC).", "a crystal's single points in VASP, in r²SCAN+rVV10, r²SCAN, PBEsol and the LDA, with Bader's charges by critic2, 2 runs (12 atoms): 179 to 240 s each on 16 vCPUs (AMD EPYC).", "a crystal's one-shot HSE06 single point in VASP, after one in r²SCAN+rVV10, 2 runs (12 atoms): 171 to 197 s each on 8 vCPUs (AMD EPYC).", "a crystal's r²SCAN+rVV10 relaxation in VASP, with steps from PET-MAD, 2 runs (12 atoms): 330 to 446 s each on 8 vCPUs (Intel Xeon)."]}